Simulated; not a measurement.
{"formula": "Lu(SeO3)F", "space_group": "P2_1/m", "property": "point defect", "of": {"defect": "O vacancy", "site": ["O", "2e", 0.0809, 0.25, 0.4732]}, "method": {"name": "HSE06 supercell at one k-point, with the atoms held where r²SCAN left them after a search in PBEsol, and corrected for its size", "program": "VASP 6.6.1, with our DFT code for the band gap and the permittivities, and pydefect 0.10.1 for the correction", "known_error": "Seven anion vacancies' levels were 0.5 eV from measured ones on average."}, "notes": ["Charges from +2 to −2 were calculated, in a supercell of 48 atoms whose images lie 9.5 Å apart. There, at one mean-value k-point, away from Γ, VASP relaxed twelve defect structures with PBEsol, and then, with r²SCAN, the best at each charge that the defect held. A relaxation stops, often at its first step in the second functional, once it is predicted to gain under 4 meV more in the first or 8 meV in the second, and that gain is counted. One that runs out of steps may have up to 50 meV left. The size correction (after Kumagai and Oba) uses a static permittivity of 4.9 to 10.1 by axis. Of two sites it is on the one that is lowest at a charge of +2, by 0.38 eV in PBEsol. Its other charges were started only there, and on another site its levels may differ.", "Only the nearest neighbours are listed, so longer bonds may be left out.", "The remaining notes are on the crystal's structure and ground state.", "The gap in r²SCAN is typically 20 to 30% too narrow, by our tests."], "caution": "Some of these results are doubtful; see the notes after them.", "structure": {"cell": {"a": 4.304, "b": 6.89, "c": 6.485, "beta": 95.08}, "sites": [["Lu", "2e", 0.0382, 0.25, 0.129], ["Se", "2e", 0.8181, 0.25, 0.6472], ["O", "2e", 0.0809, 0.25, 0.4732], ["O", "4f", 0.0499, 0.5725, 0.1796], ["F", "2e", 0.5372, 0.25, 0.1368]], "relaxed_in": "r²SCAN", "starting_structure": "a calculated one from the Materials Project"}, "values": {"host_band_gap_eV": 5.41, "stable_charges": null, "transition_levels": [{"charges": "+2/+1", "above_valence_band_eV": 1.38, "below_conduction_band_eV": 4.03}, {"charges": "+1/0", "above_valence_band_eV": 2.12, "below_conduction_band_eV": 3.3}, {"charges": "0/-2", "above_valence_band_eV": null, "below_conduction_band_eV": null}]}, "ground_state": {"method": "r²SCAN", "program": "our DFT code", "energy_above_hull_meV_per_atom": 2, "magnetic_order": "none"}, "notes_on_the_results": {"notes": ["VASP then ran HSE06 on five of the defect's structures and on the perfect cell, with the atoms held. Those are the states that were stable in r²SCAN or might become so, and the hybrid hasn't tested any other charge. The valence-band top is the perfect cell's highest level, moved by r²SCAN's step from its k-point to the true top, and the gap of 5.4 eV is HSE06's by our DFT code.", "The study in r²SCAN has these doubts. At a charge of −2, but for the move of the conduction-band bottom to HSE06's, electrons are bound hardly more deeply than in the perfect crystal, if at all, and may lie on the host. So that charge isn't counted. Whether a charge more negative than 0 is stable isn't known, since that turns on an energy that this method can't give. The hybrid ran only on its structures, so a level beside a charge of −2 isn't settled here either.", "As the Fermi level rises through the gap, the defect's charge seems to go from +2 to +1, then 0, then −2. (+2/+1) lies 1.38 eV above the valence-band top and 4.03 eV below the conduction-band bottom. (+1/0) lies 2.12 eV above the valence-band top and 3.30 eV below the conduction-band bottom. (0/−2) isn't settled, and came out 4.57 eV above the valence-band top and 0.85 eV below the conduction-band bottom. It takes more than one electron at once (negative U), and there the charge −1 lies 0.26 eV higher.", "Counting from the valence-band top, the study from r²SCAN's energies, in the same gap, has (+2/+1) at 1.27 eV; (+1/0) at 2.08 eV; (0/−2) at 4.35 eV. Not all of that study's levels are settled.", "At a charge of +2, one O atom nearby moves 1.1 Å towards the site, and then has 2 Se at 1.82 to 1.92 Å. At a charge of +1, with one unpaired electron and 56% of the atoms' spin on one Se, its nearest Se (at first 1.67 Å away) moves about 0.05 Å outwards. At a charge of 0, its nearest Se (at first 1.67 Å away) moves about 0.2 Å inwards. At a charge of −2, one Se atom nearby moves 1.8 Å, into the empty site, and then has 1 O at 1.85 Å.", "At a charge of +2, HSE06 leaves a force of 1.4 eV/Å, net of any in the perfect cell, on an atom, so that state might gain up to some tenths of an eV by relaxing.", "HSE06 often makes so wide a gap too narrow, by a few tenths of an eV or, in the widest, by over 2 eV, so levels may lie further from one edge or both than is given, and one just inside the true gap may be missed.", "Another form of this crystal is 1 meV per atom lower, so this one may be unstable to a distortion that this supercell can't hold."]}, "run_times": {"this_property": ["Our DFT code, r²SCAN single point (12 atoms, 48 k-points): 7 s on 4 vCPUs (AMD EPYC).", "Our DFT code, HSE06 single point with band energies (12 atoms, 36 k-points, bands at 2 k-points): 46 s on 16 vCPUs (Intel Xeon).", "Our DFT code, r²SCAN single point with band energies (12 atoms, 112 k-points, bands at 4 k-points): 7 s on 4 vCPUs (AMD EPYC).", "Our DFT code, r²SCAN DFPT Γ-point phonons, permittivity and Born charges with their ground state (12 atoms, 48 k-points, further k-points of its own for the field's response): 30 s on 16 vCPUs (AMD EPYC).", "pydefect, finite-size charge corrections, 17 runs: 2 to 3 s each on 4 vCPUs (AMD EPYC), summing to 39 s.", "Its runs, timed or not, include those on the perfect crystal, and the semilocal search for the defect's structures."]}}